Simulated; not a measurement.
{"formula": "K3Ac2NpSe6", "space_group": "C2/m", "property": "magnetic ground state among collinear orders", "method": {"name": "r²SCAN+rVV10", "program": "dft", "known_error": "On compounds of Ce, Yb and the actinides in our tests, it told rightly whether a magnet has a net moment or is an antiferromagnet in 29 of 41, and gave moments to 30 of 43 that have no magnetic order."}, "notes": ["The moments are spins alone, and a site's is that within a sphere whose radius is about 0.4 of its atom's shortest bond.", "The values with spin–orbit coupling rest on a further run, with no atom moved and the spins started along c. All the others leave it out. A small change in an actinide's spin doesn't show that the coupling matters little.", "A partly filled 5f shell has several states in r²SCAN, and a calculation can end in one that is up to 0.1 eV per atom above the lowest, with another gap and another ranking of the magnetic orders.", "The moments on neptunium are the spins alone, without the orbital moment, which opposes the spin and is usually as large or larger. The real moments on neptunium, and their order, may be quite different, or they may vanish.", "r²SCAN puts the filled 5f levels of neptunium too high and the empty ones too low, so the real gap may be much wider than r²SCAN's.", "With spin–orbit coupling a gap in r²SCAN+rVV10 is usually too narrow, so it needn't be nearer the real one than the gap without."], "caution": "Some of these results are doubtful; see the notes after them.", "values": {"magnetic_order": "antiferromagnetic", "kind_of_order_is_decided_in_this_method": null, "net_moment_μB_per_formula_unit": 0.0, "site_moments_μB": {"Np": [3.77, -3.77]}, "with_spin_orbit": {"sizes_of_spin_moments_μB": {"Np": 3.63}}, "without_it_on_the_same_k_points": {"sizes_of_spin_moments_μB": {"Np": 3.77}}, "list_of_orders": null}, "structure": {"cell": {"a": 7.748, "b": 13.42, "c": 7.997, "beta": 108.92}, "sites": [["K", "2a", 0, 0, 0], ["K", "4g", 0, 0.3321, 0], ["Ac", "4h", 0, 0.1668, 0.5], ["Np", "2d", 0, 0.5, 0.5], ["Se", "4i", 0.2522, 0, 0.7184], ["Se", "8j", 0.2335, 0.3392, 0.7192]], "relaxed_in": "r²SCAN+rVV10", "starting_structure": "a calculated one from the Alexandria database"}, "ground_state": {"method": "r²SCAN+rVV10", "program": "dft", "energy_above_hull_meV_per_atom": 6}, "notes_on_the_results": {"notes": ["Spins are parallel out to 7.75 Å, and opposed in all of the Np–Np pairs at 8.00 Å and in all at 9.15 Å. The spins form alternating (001) layers, 7.6 Å apart. With its spins parallel, the net moment is 4.00 μB per formula unit, which counts the spin outside the spheres too.", "This is the lowest state found from six collinear starts. Relaxing this order promised next to no gain, so its structure is the one to which the parallel start relaxed.", "The runs that ranked the magnetic orders may have filled the f orbitals differently, so their differences in energy aren't given. Another order may be as low or lower, so the one that is given isn't established.", "The ground state's band edges weren't searched for again with spin–orbit coupling, so its gap with that may be too wide.", "A run with spin–orbit coupling can settle in several states, so it was started both afresh and from the saved density of a run without the coupling. The start from the density gives the values with the coupling, since it ended 182 meV per Np atom below the fresh start, which had a gap of 0.92 eV. These starts can't rule out a still lower state. Each run that read the density was on the DFT code, and its time includes a repeat of the run that saved it."]}}